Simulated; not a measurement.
{"formula": "SrAu2P4", "space_group": "Fddd", "property": "electronic permittivity and Born charges", "method": {"name": "HSE06 perturbation theory, with the ions held, on the structure from r²SCAN", "program": "dft", "known_error": "In our tests of HSE06 on 19 crystals without moments, the electronic permittivity was typically 2% from the measured one, and at worst 35% too low."}, "notes": ["The structure's stability wasn't tested in HSE06.", "The values leave out spin–orbit coupling."], "caution": "Some of these results are doubtful; see the notes after them.", "values": {"electronic_permittivity": null, "refractive_index": null, "principal_refractive_indices": null, "birefringence": null, "reflectance_below_the_gap": null, "electronic_polarisability_Å3_per_formula_unit": null, "electronic_permittivity_tensor": null, "born_charges_e": null}, "structure": {"origin_choice": 2, "cell": {"a": 6.182, "b": 9.184, "c": 21.999}, "sites": [["Sr", "8a", 0.125, 0.125, 0.125], ["Au", "16g", 0.125, 0.125, 0.2949], ["P", "32h", 0.0551, 0.014, 0.5476]], "relaxed_in": "r²SCAN", "starting_structure": "a calculated one, made by putting other elements into a structure from the Materials Project or the Crystallography Open Database and relaxing it with the learned potential PET-OMat"}, "ground_state": {"method": "r²SCAN", "program": "dft", "energy_above_hull_meV_per_atom": 22, "magnetic_order": "none"}, "notes_on_the_results": {"notes": ["Those differ slightly, which adds to the error of any difference between the runs, and can by itself fail a check.", "The numbers that follow are only as calculated, and are too unsure to count as results. The response to a field didn't converge with the k-points of our usual mesh, and no finer one was run.", "Electronic permittivity ε∞, with the ions held: 9.66 along a, 11.34 along b and 7.72 along c, with a mean of 9.57. Well below the gap and above the vibrations, the mean gives a refractive index of 3.094, and the birefringence is 0.590.", "Born charges in e, as means over directions: Sr +3.20, Au −0.21 (principal values −0.98, −0.62 and +0.98), P −0.70 (principal values −1.34, −0.45 and −0.30).", "Where the gap without exact exchange is narrow or closed, as it is here, HSE06's electronic permittivity can be far off.", "The remaining notes are on the crystal's structure and ground state.", "In r²SCAN, a gap as narrow as this crystal's is often half the real one, or less."]}, "run_times": {"this_property": ["HSE06 single point (14 atoms, 24 k-points): 25 s on 16 vCPUs (AMD EPYC).", "HSE06 DFPT permittivity and Born charges with their ground state (14 atoms, 24 k-points): 12 min on 32 vCPUs (AMD EPYC).", "r²SCAN DFPT permittivity and Born charges with their ground state (14 atoms, 24 k-points): 81 s on 16 vCPUs (AMD EPYC).", "r²SCAN DFPT permittivity and Born charges with their ground state (14 atoms, 135 k-points, further k-points of its own for the field's response): 78 s on 16 vCPUs (AMD EPYC).", "Together these used 7.5 vCPU-hours."]}}